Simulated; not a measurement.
{"formula": "Ta6Nb5Au", "space_group": "Immm", "property": "optical response and colour of a metal", "method": {"name": "r²SCAN", "program": "dft", "known_error": "In our tests on 21 metals, its reflectance near 633 nm missed the measured one by 4 percentage points in the median, but by 19 to 28 in copper, TiN and AuAl₂, and in an earlier test by 38 in VN."}, "notes": ["The spectrum is that of independent particles, without local fields or spin–orbit coupling. The free electrons' damping isn't calculated, but taken as 0.1 eV. The transitions between bands are smeared by 0.1 eV, and their lifetimes, which would smooth peaks and dips, are left out.", "A reflectance is a flat surface's at normal incidence, and the colour is that of its mirror reflection in daylight. They and ε are means over polarisations. The film is free-standing and has that mean ε, and the sunlight is AM1.5G. The sphere is far smaller than the wavelength, and a value for a range is a mean over photon energy.", "The lowest plasmon is taken as the first energy at which ε₁ rises through zero with an ε₂ under 2, or under 5 if that zero is sharp. The strongest peak of energy loss can lie far higher. Over 8 eV ε₁ often grazes zero, so the plasmon can be many eV wide, and another zero could have counted. Its energy hasn't been tested against measurement."], "values": {"unscreened_plasma_energy_of_free_electrons_eV": 4.01, "least_unscreened_plasma_energy_over_polarisations_eV": 3.75, "polarisation_of_plasmon_and_onset": "along b", "lowest_plasmon_eV": 21.3, "interband_onset_eV": null, "reflectance_percent": {"450 nm": 52, "550 nm": 59, "633 nm": 66, "650 nm": 66}, "permittivity_at_633_nm": {"ε1": -10, "ε2": 22}, "interband_ε2": {"0.5 eV": 141, "0.75 eV": 82, "1 eV": 57, "1.25 eV": 46, "1.5 eV": 34, "2 eV": 21, "3 eV": 16, "5 eV": 17}, "plasmonic_quality_−ε1/ε2_at_633_nm": 0.47, "colour_CIELAB": {"L*": 82, "a*": 3, "b*": 7, "C*": 8}, "sunlight_absorbed_by_an_opaque_piece_percent": 32, "daylight_through_a_10_nm_film_percent": 23, "width_of_hyperbolic_range_eV": 0.0, "absorption_of_a_small_sphere_in_water_um2_per_um3": {"400 to 700 nm": 14, "700 to 1350 nm": 3.2}, "mean_interband_ε2_from_800_to_2500_nm": 66}, "structure": {"cell": {"a": 4.766, "b": 9.245, "c": 9.766}, "sites": [["Ta", "4g", 0, 0.2477, 0], ["Ta", "8l", 0, 0.2528, 0.3298], ["Nb", "2b", 0, 0.5, 0.5], ["Nb", "4i", 0, 0, 0.1673], ["Nb", "4j", 0.5, 0, 0.3322], ["Au", "2c", 0.5, 0.5, 0]], "relaxed_in": "r²SCAN", "starting_structure": "a calculated one from the Alexandria database"}, "ground_state": {"method": "r²SCAN", "program": "dft", "energy_above_hull_meV_per_atom": 35, "magnetic_order": "none"}, "notes_on_the_results": {"notes": ["The free electrons' plasma energy is 4.01 eV (4.1 along a, 4.2 along b and 3.8 along c). The plasmon is given for light polarised along b, where the crystal conducts best. That polarisation's ε₁ first rises through zero at 3.87 eV, but with an ε₂ of 14 that is too damped to count as a plasmon. The lowest zero that is sharp, or has little loss, is the plasmon at 21.30 eV.", "For light polarised along b, the ε₂ of the transitions between bands is already over 1 at 0.3 eV, the lowest energy that is looked at, so no onset is given. A clear window, in which it stays under 1 just above the plasmon, is looked for only where the plasmon lies under 5 eV.", "At 633 nm, depending on the polarisation, it reflects 68% along a, 62% along b and 66% along c, a contrast of 6 points.", "The absorption of a small sphere of it in water has no strong, clear peak between 0.5 and 5 eV, but rises to 33 μm² per μm³ by 5 eV. The sphere's plasmon needs ε₁ near −3.5 and a small ε₂.", "From 2.64 eV to 3.87 eV, ε₁ is negative for one polarisation and positive for another, and that is the widest of several such stretches. But to count as hyperbolic it has to be larger in size than ε₂ in both, and no such range is 0.05 eV wide. Within that stretch it comes nearest at 3.10 eV, where ε is 2.8 + 16i along a, −3.3 + 18i along b and −1.7 + 14i along c."]}, "run_times": {"this_property": ["r²SCAN single point with independent-particle optics (12 atoms, 320 k-points, 80-point k-mesh for the optics, 202 bands, k·p interpolation between the k-points): 2.1 min on 4 vCPUs (AMD EPYC)."]}}